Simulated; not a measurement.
{"formula": "CdZn3Te4", "space_group": "P-43m", "property": "point defect", "of": {"defect": "N on Te's site"}, "method": {"name": "HSE06 supercell at one k-point, with the atoms held where r²SCAN+rVV10 left them after a search in PBEsol, and corrected for its size", "program": "VASP 6.6.1, with our DFT code for the band gap and the permittivities, and pydefect 0.10.1 for the correction", "known_error": "Only two deep acceptors' levels were checked, which were 0.06 and 0.13 eV deeper than measured."}, "notes": ["Charges from +1 to −1 were calculated, in a supercell of 48 atoms whose images lie 10.7 Å apart. There, at one mean-value k-point, away from Γ, VASP relaxed eight defect structures with PBEsol, and then, with r²SCAN+rVV10, the best at each charge that the defect held. A relaxation stops, often at its first step in the second functional, once it is predicted to gain under 4 meV more in the first or 8 meV in the second, and that gain is counted. One that runs out of steps may have up to 50 meV left. The size correction (after Kumagai and Oba) uses a static permittivity of 10.5.", "Only the nearest neighbours are listed, so longer bonds may be left out.", "A shallow level's depth isn't the hybrid's own, since the model takes its mass and permittivity from the study in r²SCAN.", "The remaining notes are on the crystal's structure and ground state.", "The gap in r²SCAN+rVV10 is typically 20 to 30% too narrow, by our tests.", "With spin–orbit coupling a gap in r²SCAN+rVV10 is usually too narrow, so it needn't be nearer the real one than the gap without."], "caution": "Some of these results are doubtful; see the notes after them.", "structure": {"cell": {"a": 6.192}, "sites": [["Cd", "1a", 0, 0, 0], ["Zn", "3c", 0, 0.5, 0.5], ["Te", "4e", 0.2598, 0.2598, 0.2598]], "relaxed_in": "r²SCAN+rVV10", "starting_structure": "an ordered model of a disordered alloy, made by putting other elements into a structure from the Materials Project or the Crystallography Open Database and relaxing it with the learned potential PET-OMat"}, "values": {"host_band_gap_eV": 2.04, "stable_charges": [0, -1], "transition_levels": [{"charges": "0/-1", "above_valence_band_eV": 0.08, "below_conduction_band_eV": 1.96, "kind": "shallow acceptor"}]}, "ground_state": {"method": "r²SCAN+rVV10", "program": "our DFT code", "energy_above_hull_meV_per_atom": 11, "magnetic_order": "none"}, "notes_on_the_results": {"notes": ["VASP then ran HSE06 on two of the defect's structures and on the perfect cell, with the atoms held. Those are the states that were stable in r²SCAN or might become so, and the hybrid hasn't tested any other charge. The valence-band top is the perfect cell's highest level, moved by r²SCAN's step from its k-point to the true top, and the gap of 2.0 eV is HSE06's by our DFT code. These values leave out spin–orbit coupling, which narrows the ground state's gap by 0.27 eV.", "As the Fermi level rises through the gap, the defect's charge goes from 0 to −1. (0/−1) is shallow: no deeper state of its hole was found, and a hydrogen-like model with a calculated band mass of 0.63 free-electron masses binds it by roughly 0.078 eV. No positive state was found to be stable in the gap.", "Counting from the valence-band top, the study from r²SCAN+rVV10's energies, in the same gap, has (0/−1) shallow, about 0.078 eV from the valence-band top by a hydrogen-like model.", "At a charge of −1, it has 3 Zn at 1.97 Å and 1 Cd at 2.22 Å, where Te had 3 Zn at 2.65 Å and 1 Cd at 2.79 Å.", "In HSE06 some of the charge is in a band at a charge of 0, so that state is left out.", "These further numbers aren't settled. A state at a charge of 0 isn't counted, since some of the charge is in a band. If it is counted, then by HSE06's own states, at 0 and −1, (0/−1) lies 0.17 eV inside the valence band. The energy of so spread a hole depends on the cell. At its one k-point, the perfect crystal's highest filled level lies 0.49 eV below the valence-band top, and the hole gains up to 0.09 eV by exchange with itself."]}, "run_times": {"this_property": ["Our DFT code, r²SCAN single point, 2 runs (8 atoms): 6 s (54 k-points) and 10 s (256 k-points) on 4 vCPUs (AMD EPYC).", "Our DFT code, r²SCAN single point with band energies, 3 runs (8 atoms): from 6 s (5×5×5 k-mesh, bands at 4 k-points) to 10 s (54 k-points, bands at 19 k-points) on 4 vCPUs (AMD EPYC), summing to 25 s.", "Our DFT code, HSE06 single point with band energies (8 atoms, 54 k-points, bands at 1 k-point): 18 s on 16 vCPUs (AMD EPYC).", "Our DFT code, r²SCAN DFPT Γ-point phonons, permittivity and Born charges with their ground state (8 atoms, 54 k-points, 6×6×6 k-mesh for the density and further k-points of its own for the field's response): 75 s on 4 vCPUs (AMD EPYC).", "pydefect, finite-size charge corrections, 8 runs: 1 to 2 s each on 4 vCPUs (AMD EPYC), summing to 14 s.", "Its runs, timed or not, include those on the perfect crystal, and the semilocal search for the defect's structures."]}}